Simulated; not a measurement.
{"formula": "Rb3NaAg2Bi2", "space_group": "Pm", "property": "spin–orbit splittings at the band edges", "method": {"name": "r²SCAN with spin–orbit coupling", "program": "dft", "known_error": "In our tests on 11 semiconductors with no atom heavier than tellurium, r²SCAN's split-off energies were typically 5% under the measured ones (in Carrier and Wei, arXiv:cond-mat/0403409), while its gaps are usually too narrow, and its spin splittings have had only one test against measurement (Sakano et al., arXiv:1205.3005)."}, "notes": ["The bands, and so the gap, were made self-consistent with spin–orbit coupling, with no atom moved.", "Coordinates of k are in the reciprocal axes of the conventional cell.", "The remaining notes are on the crystal's structure and ground state.", "With spin–orbit coupling a gap in r²SCAN+rVV10 is usually too narrow, so it needn't be nearer the real one than the gap without."], "caution": "The crystal's structure or ground state is in some doubt; see the notes after the results.", "values": {"r²SCAN_gap_without_the_coupling_eV": 1.03, "r²SCAN_gap_with_the_coupling_eV": 0.77, "valence_top_at": "near k = (0.11, 0.36, 0.32)", "conduction_bottom_at": "near k = (0, 0.01, 0)", "valence_spin_splitting_meV": 55, "conduction_spin_splitting_meV": 13, "conduction_spin_splitting_coefficient_α_eV_Å": 0.63}, "structure": {"cell": {"a": 6.498, "b": 6.245, "c": 7.255, "beta": 103.53}, "sites": [["Rb", "1a", 0, 0, 0], ["Rb", "1a", 0.3789, 0, 0.6765], ["Rb", "1b", 0.107, 0.5, 0.348], ["Na", "1b", 0.7419, 0.5, 0.6647], ["Ag", "2c", 0.5533, 0.2423, 0.1892], ["Bi", "1a", 0.8226, 0, 0.4648], ["Bi", "1b", 0.3271, 0.5, 0.9016]], "relaxed_in": "r²SCAN+rVV10", "starting_structure": "a calculated one from the Open Quantum Materials Database"}, "ground_state": {"method": "r²SCAN+rVV10", "program": "dft", "energy_above_hull_meV_per_atom": 31, "magnetic_order": "none"}, "notes_on_the_results": {"notes": ["Without the coupling, neither edge is a threefold level that lies clear of the other bands, so no split-off energy is given.", "Spins at the valence edge: the band's two branches lie 55 meV apart. The edge is a valley away from the k-points at which time reversal makes them meet, so it has no linear coefficient. Of such points the band comes nearest to the edge at the zone-boundary point k = (0, 0.5, 0.5), 83 meV lower, near which its branches part by 2αk, with α of 0.77 eV Å roughly along [1 0 −3], 0.40 along [0 1 0], and next to nothing at right angles to both.", "Spins at the conduction edge: the band's two branches lie 13 meV apart. The edge lies 0.010 Å⁻¹ from Γ, where time reversal makes them meet, and 4.0 meV lower than the band there. Near Γ they part by 2αk, with a linear coefficient α of 0.63 eV Å across [2 0 −3] and next to nothing along it. The spins circle round the point at right angles to k, in Rashba's pattern. Their component along any one axis makes up at most 50% of their squared length, with each direction of k weighted by its splitting squared. Rashba's pattern makes up 94% of the spins' squared length, with the same weights.", "The remaining notes are on the crystal's structure and ground state.", "At its size, the gap in r²SCAN+rVV10 is typically 20 to 40% too narrow, by our tests, and can be under half the real one."]}, "run_times": {"this_property": ["r²SCAN single point, 2 runs (8 atoms): 12 s (36 k-points) and 33 s (126 k-points) on 4 vCPUs (Intel Xeon).", "r²SCAN single point with band energies (8 atoms, 36 k-points, bands at 100 k-points): 9 s on 16 vCPUs (AMD EPYC).", "r²SCAN single point with band energies (8 atoms, 36 k-points, bands at 25 k-points): 23 s on 4 vCPUs (Intel Xeon).", "r²SCAN+SOC single point with band energies (8 atoms, 36 k-points, with a search for the band edges over many further k-points): 76 s on 16 vCPUs (Intel Xeon).", "Together these used 27 vCPU-minutes."]}}